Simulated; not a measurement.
{"formula": "Cu2BeSnSe4", "space_group": "I-4", "property": "electronic permittivity and Born charges", "method": {"name": "HSE06 perturbation theory, with the ions held, on the structure from r²SCAN", "program": "dft", "known_error": "In our tests of HSE06 on 19 crystals without moments, the electronic permittivity was typically 2% from the measured one, and at worst 35% too low."}, "notes": ["The structure's stability wasn't tested in HSE06.", "The values leave out spin–orbit coupling.", "The remaining notes are on the crystal's structure and ground state.", "r²SCAN puts Cu's and Ag's filled d levels too high, so such a compound's gap is typically 0.6 to 1.1 eV too narrow, and can close."], "caution": "Some of these results are doubtful; see the notes after them.", "values": {"electronic_permittivity": null, "refractive_index": null, "principal_refractive_indices": null, "birefringence": null, "reflectance_below_the_gap": null, "electronic_polarisability_Å3_per_formula_unit": null, "electronic_permittivity_tensor": null, "born_charges_e": null}, "structure": {"cell": {"a": 5.593, "c": 11.016}, "sites": [["Cu", "2a", 0, 0, 0], ["Cu", "2c", 0, 0.5, 0.25], ["Be", "2b", 0, 0, 0.5], ["Sn", "2d", 0, 0.5, 0.75], ["Se", "8g", 0.224, 0.2507, 0.3871]], "relaxed_in": "r²SCAN", "starting_structure": "a calculated one, made by putting other elements into a structure from the Materials Project or the Crystallography Open Database and relaxing it with the learned potential PET-OMat"}, "ground_state": {"method": "r²SCAN", "program": "dft", "energy_above_hull_meV_per_atom": 18, "magnetic_order": "none"}, "notes_on_the_results": {"notes": ["The numbers that follow are only as calculated, and are too unsure to count as results. The response to a field didn't converge with the k-points of our usual mesh, and a run on a finer one gave no result.", "Electronic permittivity ε∞, with the ions held: 7.98 in the plane of a and b and 8.01 along c, with a mean of 7.99. Well below the gap and above the vibrations, the mean gives a refractive index of 2.826, and the birefringence is 0.006, with the higher index for a field along c.", "Born charges in e, as means over directions: Cu1 +0.89, Cu2 +0.91, Be +1.71, Sn +3.00, Se −1.63 (principal values −2.17, −1.52 and −1.18).", "Where the gap without exact exchange is narrow or closed, as it is here, HSE06's electronic permittivity can be far off."]}, "run_times": {"this_property": ["HSE06 single point (8 atoms, 4×4×4 k-mesh): 24 s on 16 vCPUs (AMD EPYC).", "HSE06 DFPT permittivity and Born charges with their ground state (8 atoms, 4×4×4 k-mesh): 9.7 min on 16 vCPUs (AMD EPYC).", "HSE06 DFPT permittivity and Born charges with their ground state, unfinished (8 atoms, 245 k-points): 10 h on 32 vCPUs (AMD EPYC).", "Together these used 323 vCPU-hours."]}}